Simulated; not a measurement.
{"formula": "MgPd2Bi", "space_group": "Fm-3m", "property": "relaxed structure and formation energy", "method": {"name": "r²SCAN", "program": "dft", "known_error": "On compounds other than oxides and halides in our tests, it missed measured formation enthalpies by 0.06 eV per atom and volumes by 1.6% on average. Its competing phases and elements may have used any of our builds. Put on one zero, their energies agreed within 0.13 meV per atom in nine of ten, but about one magnetic run in fifty ended in another state."}, "notes": ["A learned potential took the relaxation's first steps, and DFT finished it. No distortion of lower symmetry was looked for, except any that an order of spins or orbitals brings, so the crystal may be unstable against one.", "The values with spin–orbit coupling rest on a further run, with no atom moved. All the others leave it out. In our tests on four compounds of Pb, formation energies lay 0.12 eV per atom below measured enthalpies on average without the coupling, and 0.03 below with it.", "The hull is built from a list of measured and predicted phases of these elements, in the same method. Most of those were relaxed by a learned potential and then loosely by DFT, which in a few left the potential's cell as it was.", "In our tests the cohesive energies of 22 transition metals missed by 0.4 eV per atom on average, and a compound carries its elements' errors in proportion.", "Without spin–orbit coupling, which lowers free atoms of Tl, Pb, Bi and Po, the cohesive energy is too high.", "The states at the Fermi level are averaged over about 0.1 eV.", "The formation energy is relative to hcp Mg, fcc Pd (ferromagnetic in r²SCAN, unlike the real metal; the moments lower that metal by about 10 meV per Pd atom) and rhombohedral Bi.", "Our list of phases has no other structure of this formula, so none was compared."], "values": {"formation_energy_eV_per_atom": -0.45, "energy_above_hull_meV_per_atom": 57, "cohesive_energy_eV_per_atom": 3.5, "band_gap_eV": 0.0, "states_at_fermi_level_per_eV_per_atom": 0.33, "unenhanced_sommerfeld_coefficient_mJ_per_K2_per_mol_of_atoms": 0.78, "density_g_per_cm3": 10.11, "volume_Å3_per_atom": 18.32, "magnetic_order": "none", "formation_energy_with_spin_orbit_eV_per_atom": -0.396, "band_gap_with_spin_orbit_eV": 0.0, "states_at_fermi_level_with_spin_orbit_per_eV_per_atom": 0.35, "dimensions_of_bonding": 3, "is_polar": false, "nearest_neighbours_Å": {"Mg–Pd": 2.88, "Pd–Bi": 2.88}, "neighbours": {"Mg": "8 Pd at 2.88 Å and 6 Bi at 3.32 Å", "Pd": "4 Bi at 2.88 Å, 4 Mg at 2.88 Å and 6 Pd at 3.32 Å", "Bi": "8 Pd at 2.88 Å and 6 Mg at 3.32 Å"}, "lowest_mixture_of_other_formulas": [{"formula": "PdBi", "space_group": "P6_3/mmc", "share_of_atoms": 0.5, "formation_energy_eV_per_atom": -0.298, "structure_is_from": "the Materials Project"}, {"formula": "MgPd", "space_group": "Pm-3m", "share_of_atoms": 0.5, "formation_energy_eV_per_atom": -0.717, "structure_is_from": "the Materials Project"}], "energy_above_that_mixture_meV_per_atom": 57}, "structure": {"cell": {"a": 6.643}, "sites": [["Mg", "4a", 0, 0, 0], ["Pd", "8c", 0.25, 0.25, 0.25], ["Bi", "4b", 0.5, 0.5, 0.5]], "relaxed_in": "r²SCAN", "before_relaxation": {"source": "a calculated one from the Alexandria database", "space_group": "Fm-3m", "cell": {"a": 6.705}, "sites": [["Mg", "4a", 0, 0, 0], ["Pd", "8c", 0.25, 0.25, 0.25], ["Bi", "4b", 0.5, 0.5, 0.5]]}}, "notes_on_the_results": {"notes": ["The relaxed crystal is itself among the listed phases, one built by analogy.", "No lower state came from starting with parallel spins."]}, "run_times": {"relaxation_and_ground_state": ["The learned potential PET-MAD, first guess at the structure, which DFT may not use (4 atoms): 13 s on 4 vCPUs (AMD EPYC).", "r²SCAN single point, 4 runs (4 atoms): from 5 s (5×5×5 k-mesh, spin-polarised) to 7 s (432 k-points, spin-polarised, light settings) on 4 vCPUs (AMD EPYC), summing to 23 s.", "r²SCAN relaxation, 2 runs (4 atoms): 10 s (8×8×8 k-mesh, 5 steps) and 11 s (14×14×14 k-mesh, 4 steps) on 4 vCPUs (AMD EPYC).", "r²SCAN single point with band energies (4 atoms, 9×9×9 k-mesh, bands at 108 k-points): 9 s on 4 vCPUs (AMD EPYC).", "r²SCAN single point with density of states (4 atoms, 12×12×12 k-mesh): 10 s on 4 vCPUs (AMD EPYC).", "r²SCAN+SOC single point with density of states (4 atoms, 12×12×12 k-mesh): 11 s on 16 vCPUs (AMD EPYC).", "Together these used 8.0 vCPU-minutes."]}}